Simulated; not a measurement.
{"formula": "ScPdAuGa", "space_group": "F-43m", "property": "orbital make-up of the electronic states", "method": {"name": "r²SCAN, with Löwdin's projections of the states", "program": "our DFT code", "known_error": "In our tests on 61 crystals, our DFT code and VASP agreed within 0.05 eV on a centre and 1 point on a share nine times in ten, but another choice of orbitals often changes a share by 10 to 60% of itself, and typically moves a centre by 0.1 eV, or by 0.3 for an early metal's d and 0.7 for a metal's p."}, "notes": ["Our DFT code projects the states on free atoms' orbitals, made orthogonal by Löwdin's method, and our own script averages over energy, so counts and shares are approximate.", "A shell's centre is the mean energy of the middle 80% of its filled states, over all its element's atoms, and its marks are the means around their 10% and 90% points. Its count includes its share of the bonds, so a formally empty shell has one too.", "Energies are from the Fermi level, and states are counted down to −12 eV, or −17 for Sc 3d, Ga 4s and Ga 4p. A shell may have gaps between its marks, so its centre is a mean and needn't be a level. Weight in a distant band can pull a mark far out, and the centre too.", "Densities of states are of both spins, and are converged to about 5%, except beside narrow peaks and in dips. Those at the Fermi level are averaged over about 0.1 eV, so beside a steep edge they take in its tail.", "The rest of the states lies in shells that aren't named, such as most elements' outer s, or in no orbital, as between the atoms. Most metals' empty p shells aren't projected on, so their neighbours' counts and shares take in part of that weight.", "The d shell of Sc is wide enough to take in part of the neighbours' states, so its weight in the filled states and at the Fermi level can be too high.", "These states are calculated without spin–orbit coupling, which would split Au 5d."], "structure": {"cell": {"a": 6.449}, "sites": [["Sc", "4a", 0, 0, 0], ["Pd", "4c", 0.25, 0.25, 0.25], ["Au", "4d", 0.75, 0.75, 0.75], ["Ga", "4b", 0.5, 0.5, 0.5]], "relaxed_in": "r²SCAN", "starting_structure": "a calculated one from the Open Quantum Materials Database"}, "values": {"filled_shells": {"Sc 3d": {"electrons_per_atom": 1.8, "centre_eV": -2.82, "lower_mark_eV": -6.4, "upper_mark_eV": -0.3}, "Pd 4d": {"electrons_per_atom": 9.3, "centre_eV": -3.29, "lower_mark_eV": -4.8, "upper_mark_eV": -2.0}, "Au 5d": {"electrons_per_atom": 9.5, "centre_eV": -5.46, "lower_mark_eV": -6.2, "upper_mark_eV": -3.8}, "Ga 4s": {"electrons_per_atom": 1.3, "centre_eV": -6.92, "lower_mark_eV": -8.9, "upper_mark_eV": -1.7}, "Ga 4p": {"electrons_per_atom": 2.6, "centre_eV": -3.38, "lower_mark_eV": -6.4, "upper_mark_eV": -0.5}}, "states_at_the_fermi_level_per_eV_per_atom": 0.46, "mean_states_per_eV_per_atom_in_ranges_from_the_fermi_level": {"−1.5 to 0 eV": 0.48, "−0.3 to 0 eV": 0.44, "0 to 0.3 eV": 0.49, "0 to 1.5 eV": 0.37}, "shares_at_the_fermi_level_percent": {"Sc 3d": 39, "Ga 4p": 25, "Pd 4d": 14, "Au 5d": 6, "Ga 4s": 3, "the rest": 12}, "states_at_the_fermi_level_per_eV_per_atom_of_its_element": {"Sc 3d": 0.72, "Pd 4d": 0.26, "Au 5d": 0.12, "Ga 4s": 0.049, "Ga 4p": 0.46}}, "ground_state": {"method": "r²SCAN", "program": "our DFT code", "energy_above_hull_meV_per_atom": 90, "magnetic_order": "none"}, "notes_on_the_results": {"notes": ["Within 1.5 eV of the Fermi level the density of states, per eV and atom and averaged over about 0.1 eV, is highest (0.72) at the lower end of that range. Within 1.5 eV of the Fermi level it is lowest (0.26) at +1.05 eV."]}, "run_times": {"this_property": ["Our DFT code, r²SCAN single point with density of states (4 atoms, 10×10×10 k-mesh, 18×18×18 k-mesh for the density of states): 27 s on 4 vCPUs (Intel Xeon)."]}}